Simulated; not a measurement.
{"formula": "Y2NbMnSi2", "space_group": "P-4m2", "property": "orbital make-up of the electronic states", "method": {"name": "r²SCAN, with Löwdin's projections of the states", "program": "our DFT code", "known_error": "In our tests on 61 crystals, our DFT code and VASP agreed within 0.05 eV on a centre and 1 point on a share nine times in ten, but another choice of orbitals often changes a share by 10 to 60% of itself, and typically moves a centre by 0.1 eV, or by 0.3 for an early metal's d and 0.7 for a metal's p."}, "notes": ["Our DFT code projects the states on free atoms' orbitals, made orthogonal by Löwdin's method, and our own script averages over energy, so counts and shares are approximate.", "A shell's centre is the mean energy of the middle 80% of its filled states, over all its element's atoms, and its marks are the means around their 10% and 90% points. Its count includes its share of the bonds, so a formally empty shell has one too.", "Energies are from the Fermi level, and states are counted down to −12 eV, or −17 for Y 4d, Nb 4d and Si 3p. A shell may have gaps between its marks, so its centre is a mean and needn't be a level. Weight in a distant band can pull a mark far out, and the centre too.", "Densities of states are of both spins, and are converged to about 5%, except beside narrow peaks and in dips. Those at the Fermi level are averaged over about 0.1 eV, so beside a steep edge they take in its tail.", "The rest of the states lies in shells that aren't named, such as most elements' outer s, or in no orbital, as between the atoms. Most metals' empty p shells aren't projected on, so their neighbours' counts and shares take in part of that weight.", "The d shell of Y is wide enough to take in part of the neighbours' states, so its weight in the filled states and at the Fermi level can be too high.", "The remaining notes are on the crystal's structure and ground state.", "r²SCAN can give a metal moments that are too large, or that the real one lacks, and can choose the wrong order."], "structure": {"cell": {"a": 3.992, "c": 7.547}, "sites": [["Y", "2g", 0, 0.5, 0.3462], ["Nb", "1a", 0, 0, 0], ["Mn", "1b", 0.5, 0.5, 0], ["Si", "2g", 0, 0.5, 0.7699]], "relaxed_in": "r²SCAN", "starting_structure": "a calculated one from the Open Quantum Materials Database"}, "values": {"filled_shells": {"Y 4d": {"electrons_per_atom": 2.1, "centre_eV": -1.94, "lower_mark_eV": -6.1, "upper_mark_eV": -0.3}, "Nb 4d": {"electrons_per_atom": 4.4, "centre_eV": -2.12, "lower_mark_eV": -5.2, "upper_mark_eV": -0.5}, "Mn 3d": {"electrons_per_atom": 5.6, "centre_eV": -2.62, "lower_mark_eV": -3.9, "upper_mark_eV": -0.8}, "Si 3p": {"electrons_per_atom": 3.2, "centre_eV": -2.61, "lower_mark_eV": -4.3, "upper_mark_eV": -0.9}}, "states_at_the_fermi_level_per_eV_per_atom": 0.46, "mean_states_per_eV_per_atom_in_ranges_from_the_fermi_level": {"−1.5 to 0 eV": 0.73, "−0.3 to 0 eV": 0.44, "0 to 0.3 eV": 0.52, "0 to 1.5 eV": 0.62}, "shares_at_the_fermi_level_percent": {"Y 4d": 37, "Nb 4d": 24, "Mn 3d": 17, "Si 3p": 13, "the rest": 9}, "states_at_the_fermi_level_per_eV_per_atom_of_its_element": {"Y 4d": 0.51, "Nb 4d": 0.67, "Mn 3d": 0.48, "Si 3p": 0.17}}, "ground_state": {"method": "r²SCAN", "program": "our DFT code", "energy_above_hull_meV_per_atom": 58, "magnetic_order": "ferromagnetic"}, "notes_on_the_results": {"notes": ["Within 1.5 eV of the Fermi level the density of states, per eV and atom and averaged over about 0.1 eV, is highest (1.16) at −0.45 eV. It stays above half of that from −1.43 to −0.28 eV. Within 1.5 eV of the Fermi level it is lowest (0.41) at −0.15 eV."]}, "run_times": {"this_property": ["Our DFT code, r²SCAN single point with density of states (6 atoms, 405 k-points, 2,601-point k-mesh for the density of states, spin-polarised): 23 s on 16 vCPUs (AMD EPYC)."]}}